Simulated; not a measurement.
{"formula": "BaWO4", "space_group": "I4_1/a", "property": "point defect", "of": {"defect": "K on Ba's site"}, "method": {"name": "r²SCAN supercell at one k-point, searched from several starting structures in PBEsol, corrected for its size, and set against HSE06's band edges", "program": "VASP 6.6.1, with our DFT code for the band edges and the permittivity, and pydefect 0.10.1 for the correction", "known_error": "Twenty-four acceptors' levels were 0.26 eV from measured ones on average, and mostly too deep; formation energies were 0.5 eV off for Schottky and Frenkel pairs, nearly all in halides, and a like calculation of neutral oxygen vacancies was 0.8 eV off."}, "notes": ["Charges from +3 to −1 were calculated, in a supercell of 60 atoms whose images lie 10.9 Å apart. There, at one mean-value k-point, away from Γ, VASP relaxed 13 defect structures with PBEsol, and then, with r²SCAN, the best at each charge that the defect held. A relaxation stops, often at its first step in the second functional, once it is predicted to gain under 4 meV more in the first or 8 meV in the second, and that gain is counted. One that runs out of steps may have up to 50 meV left. The size correction (after Kumagai and Oba) uses a static permittivity of 7.6 to 9.2 by axis.", "The band edges are HSE06's, by our DFT code, 6.3 eV apart. Aligned by the mean electrostatic potential, HSE06's valence-band top lies 0.71 eV below r²SCAN's, and its conduction-band bottom 0.42 eV above r²SCAN's, whose gap is 5.19 eV with the supercell's settings. These values leave out spin–orbit coupling, which narrows the ground state's gap by 0.05 eV. Unless it is said below, a deep level stays put while those edges move, so its depth changes by that edge's shift.", "This K has no valence electron left to give once the defect's charge is −1, so at +1 the further holes are on the host's atoms, some of which may have formed a new bond. Only the nearest neighbours are listed, so longer bonds may be left out.", "The remaining notes are on the crystal's structure and ground state.", "In a wide-gap oxide of Ti, V, Nb, Ta, Mo or W, the gap in r²SCAN is typically 0 to 15% below the measured edge of absorption, by our tests."], "caution": "Some of these results are doubtful; see the notes after them.", "values": {"stable_charges": null, "transition_levels": null, "formation_energy_with_fermi_level_at_valence_band_top_eV": null, "formation_energy_with_fermi_level_in_mid_gap_eV": null}, "structure": {"origin_choice": 2, "cell": {"a": 5.644, "c": 12.683}, "sites": [["Ba", "4a", 0, 0.25, 0.125], ["W", "4b", 0, 0.25, 0.625], ["O", "16f", 0.125, 0.0197, 0.7036]], "relaxed_in": "r²SCAN", "starting_structure": "a calculated one from the Materials Project"}, "ground_state": {"method": "r²SCAN", "program": "our DFT code", "energy_above_hull_meV_per_atom": 0, "magnetic_order": "none"}, "notes_on_the_results": {"notes": ["The defect's levels aren't settled, since at a charge of +3 and +2 the whole cell rearranged. Started from the same rearrangement, the perfect supercell gains nothing that matters in PBEsol, so the rearrangement is the defect's own, and reaches too far for this cell.", "The study goes on without counting those runs of the defect, so none of the numbers below is settled. That leaves no calculated state at a charge of +3 and +2, though one there may be stable. It may lie far lower, so any formation energy below may be far too high, and any charge beyond those that were calculated is a guess. As the Fermi level rises through the gap, the defect's charge goes from +1 to 0, then −1. (+1/0) isn't settled: it comes out 0.54 eV above the valence-band top and 5.77 eV below the conduction-band bottom, but would move towards the trapped hole's level by as much as that one is too deep. The crossing (+1/−1) doesn't depend on that, and lies 0.86 eV above the valence-band top. (0/−1) lies 1.17 eV above the valence-band top and 5.14 eV below the conduction-band bottom: its hole traps itself on a pair of O that were 2.88 Å apart. That comes from the closed shell's own orbital, counted from the band edge, which avoids the self-interaction that spreads such a carrier. This level moves with that edge, so HSE06's shift is no part of its depth. A missing state could only deepen the acceptor level.", "At a charge of −1, it has 8 O at 2.81 to 2.88 Å, where Ba had 8 O at 2.75 to 2.79 Å. At a charge of +1, it has 8 O at 2.75 to 3.08 Å, where Ba had 8 O at 2.75 to 2.79 Å, and one O atom has moved 1.2 Å off its site. At a charge of 0 the defect has the trapped hole. It is shared by two O, which close from 2.88 to 2.50 Å and hold 60% and 28% of its orbital.", "Formation energy, not settled: 0.00 eV with the Fermi level in mid-gap (1.44 eV at the valence-band top and −3.16 eV at the conduction-band bottom), under the conditions of growth that favour the defect most, with chemical potentials, counted from the elements at 0 K, of −3.30 eV for K and −6.82 eV for Ba, in equilibrium with O₂ gas at 1000 K and 1 bar and solid K₂W₂O₇ from the Materials Project. Where the energy is below zero, the defect would form until it had moved the Fermi level.", "At a charge of 0 the defect can capture an electron from the conduction-band bottom, which frees 5.14 eV. Its luminescence isn't settled, since its levels aren't, so these numbers are only for information. The atoms then move, by 8.4 amu^½ Å in mass-weighted distance, and give 1.66 eV to phonons, so the emission peaks at 3.49 eV. Of that relaxation, 0.35 eV is the correction for the cell's size, mostly for the ions' polarisation beyond it. The motion and its forces are only those within the cell. By the forces that set off that motion, the phonons' mean energy is 45 meV, and so the Huang–Rhys factor is 37. That makes the band 0.64 eV wide at half its height in the cold, and 0.77 eV at 300 K. The two states' parabolas cross 1.8 eV up, which is the classical barrier to capture without light. Any error in HSE06's gap passes into these energies.", "At a charge of +3 and +2 at least one starting structure didn't settle, or rearranged the whole cell, and is left out.", "These further numbers aren't settled. A state at a charge of +2 isn't counted, since the whole cell rearranged. If it is counted, then by r²SCAN's own states, at +2, +1 and −1, without the trapped one, (+2/+1) lies 0.85 eV above the valence-band top.", "The remaining notes are on the crystal's structure and ground state.", "The crystal's relaxation began in space group C2/c with 12 atoms in the primitive cell, and ended within 0.03 Å of the higher symmetry of space group I4_1/a."]}, "run_times": {"this_property": ["Our DFT code, r²SCAN single point, 2 runs (12 atoms): 8 s (45 k-points) and 17 s (180 k-points) on 4 vCPUs (AMD EPYC).", "Our DFT code, HSE06 single point with band energies (12 atoms, 32 k-points, bands at 6 k-points): 72 s on 16 vCPUs (AMD EPYC).", "Our DFT code, r²SCAN single point with band energies (12 atoms, 112 k-points, bands at 4 k-points): 10 s on 4 vCPUs (AMD EPYC).", "Our DFT code, r²SCAN DFPT Γ-point phonons, permittivity and Born charges with their ground state (12 atoms, 45 k-points, further k-points of its own for the field's response): 12 s on 16 vCPUs (AMD EPYC).", "pydefect, finite-size charge corrections, 20 runs: 2 to 3 s each on 4 vCPUs (AMD EPYC), summing to 45 s.", "Its runs, timed or not, include those on the perfect crystal, and any on an element, but not those behind its hull of competing phases."]}}